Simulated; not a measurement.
{"formula": "CaPdAu6", "space_group": "P4/mmm", "property": "electric field gradients and quadrupole couplings", "method": {"name": "r²SCAN", "program": "our DFT code", "known_error": "These runs use's own PAW data, which differ from the ground state's."}, "notes": ["The gradients are for atoms at rest. Vzz is the tensor's principal value of largest size. A coupling is the size of eQVzz/h, for the isotope's tabulated quadrupole moment Q (Stone, IAEA, INDC(NDS)-0833, 2021). A site's number counts its element's sites in the structure's order.", "Spin–orbit coupling is left out, which can move the gradients at and beside Au. In our tests it moved some heavy elements' by next to nothing, and Bi's in Bi₂Se₃ by over half."], "caution": "Some of these results are doubtful; see the notes after them.", "structure": {"cell": {"a": 5.875, "c": 4.196}, "sites": [["Ca", "1a", 0, 0, 0], ["Pd", "1c", 0.5, 0.5, 0], ["Au", "2f", 0, 0.5, 0], ["Au", "4k", 0.2574, 0.2574, 0.5]], "relaxed_in": "r²SCAN", "starting_structure": "a calculated one from the Alexandria database"}, "values": {"sites": {"Ca": {"Vzz_1e21_V_per_m2": -0.89, "asymmetry": 0.0, "isotope": "43Ca", "quadrupole_coupling_size_MHz": 0.88, "highest_NQR_line_MHz": 0.189}, "Pd": {"Vzz_1e21_V_per_m2": 0.42, "asymmetry": 0.0, "isotope": "105Pd", "quadrupole_coupling_size_MHz": 6.7, "highest_NQR_line_MHz": 2.01}, "Au1": {"Vzz_1e21_V_per_m2": 21.2, "asymmetry": 0.29, "Vzz_axis": "at right angles to c (towards a neighbouring Ca)", "isotope": "197Au", "quadrupole_coupling_size_MHz": 280, "highest_NQR_line_MHz": 142}, "Au2": {"Vzz_1e21_V_per_m2": -4.37, "asymmetry": 0.49, "Vzz_axis": "at right angles to c", "isotope": "197Au", "quadrupole_coupling_size_MHz": 57.8, "highest_NQR_line_MHz": 30.0}}}, "ground_state": {"method": "r²SCAN", "program": "our DFT code", "energy_above_hull_meV_per_atom": 79, "magnetic_order": "none"}, "notes_on_the_results": {"notes": ["By Löwdin's projections in our DFT code, Au1's d orbitals hold 9.73 electrons, and dxy + dx²−y² − (dxz + dyz)/2 − dz² is +0.03, with z along the axis of Vzz; Au2's d orbitals hold 9.74 electrons, and dxy + dx²−y² − (dxz + dyz)/2 − dz² is 0.00, with z along the axis of Vzz. These counts move charge from anions to cations, so they compare only between sites with like neighbours, and to about 0.03 electron. A positive imbalance makes Vzz more positive, but uneven p orbitals, which aren't counted, often outweigh it.", "The gradient at Pd is what is left of large parts that cancel. In our repeats of gradients over 0.3 × 10²¹ V/m² that passed our other checks, our DFT code's and VASP's sizes differed by over a quarter at 3 of 36 sites of Pd.", "The gradient at Au1 and Au2 is less sure than the known error says. Those of linear gold(I) were 11 to 38% too small, and those of square-planar gold(III) up to 1.9 mm/s off, most of all where the measured one is near zero.", "At Ca and Pd, a coarser mesh of k-points may change the gradient by up to a quarter, or by 0.04 × 10²¹ V/m² where it is small."]}, "run_times": {"this_property": ["Our DFT code, r²SCAN single point with electric field gradients (8 atoms, 2,600 k-points): 85 s on 4 vCPUs (Intel Xeon).", "Our DFT code, r²SCAN single point with electric field gradients on a coarser k-mesh as a check (8 atoms, 1,296 k-points): 1.8 min on 4 vCPUs (Intel Xeon).", "Our DFT code, r²SCAN single point (8 atoms, 588 k-points): 48 s on 4 vCPUs (Intel Xeon).", "Together these used 16 vCPU-minutes."]}}